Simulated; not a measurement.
{"formula": "Rb3Tl2S4", "space_group": "C2/c", "property": "relaxed structure and formation energy", "method": {"name": "r²SCAN+rVV10", "program": "our DFT code"}, "notes": ["DFT took every step of the relaxation. No distortion of lower symmetry was looked for, except any that an order of spins or orbitals brings, so the crystal may be unstable against one.", "The values with spin–orbit coupling rest on a further run, with no atom moved. All the others leave it out. In our tests on six compounds, our DFT code and VASP differed by 0.01 eV per atom on average in the coupling's effect on the formation energy.", "The hull is built from a list of measured and predicted phases of these elements, in the same method. Most of those were relaxed by a learned potential and then loosely by DFT, which in a few left the potential's cell as it was.", "Without spin–orbit coupling, which lowers free atoms of Tl, Pb, Bi and Po, the cohesive energy is too high.", "The states at the Fermi level are averaged over about 0.1 eV.", "A label such as Rb1 counts that element's sites, in the structure's order.", "The formation energy is relative to bcc Rb, hcp Tl and orthorhombic S₈.", "Our list of phases has no other structure of this formula, so none was compared."], "structure": {"cell": {"a": 13.811, "b": 11.193, "c": 7.708, "beta": 92.8}, "sites": [["Rb", "4e", 0, 0.1149, 0.25], ["Rb", "8f", 0.1219, 0.3698, 0.5688], ["Tl", "8f", 0.1956, 0.1212, 0.9121], ["S", "8f", 0.1188, 0.3251, 0.0207], ["S", "8f", 0.1593, 0.0731, 0.5819]], "relaxed_in": "r²SCAN+rVV10", "before_relaxation": {"source": "a calculated one from the Alexandria database", "space_group": "C2/c", "cell": {"a": 14.149, "b": 11.379, "c": 7.867, "beta": 92.5}, "sites": [["Rb", "4e", 0, 0.1108, 0.25], ["Rb", "8f", 0.1211, 0.3677, 0.5688], ["Tl", "8f", 0.1995, 0.12, 0.9105], ["S", "8f", 0.1194, 0.3216, 0.0148], ["S", "8f", 0.1621, 0.0725, 0.582]]}}, "values": {"formation_energy_eV_per_atom": -0.86, "energy_above_hull_meV_per_atom": 67, "cohesive_energy_eV_per_atom": 3.03, "band_gap_eV": 0.0, "states_at_fermi_level_per_eV_per_atom": 0.38, "unenhanced_sommerfeld_coefficient_mJ_per_K2_per_mol_of_atoms": 0.89, "density_g_per_cm3": 4.43, "volume_Å3_per_atom": 33.06, "magnetic_order": "none", "formation_energy_with_spin_orbit_eV_per_atom": -0.85, "band_gap_with_spin_orbit_eV": 0.0, "states_at_fermi_level_with_spin_orbit_per_eV_per_atom": 0.38, "dimensions_of_bonding": 3, "is_polar": false, "nearest_neighbours_Å": {"Tl–S": 2.6, "Rb–S": 3.32}, "neighbours": {"Rb1": "6 S (2 at 3.32, 2 at 3.35 and 2 at 3.41 Å) [RbS₆ octahedron, angles 78 to 102°]", "Rb2": "5 S at 3.35 to 3.52 Å", "Tl": "4 S at 2.60 to 2.67 Å [TlS₄ tetrahedron, angles 98 to 118°]", "S1": "2 Tl at 2.66 and 2.67 Å (82° apart) and 4 Rb at 3.40 to 3.52 Å", "S2": "2 Tl at 2.60 and 2.63 Å (129° apart) and 4 Rb (1 at 3.32, 2 at 3.35 and 1 at 3.36 Å)"}, "shortest_distances_of_other_pairs_Å": {"Tl–Tl": 3.5, "Rb–Tl": 3.78}, "lowest_mixture_of_other_formulas": [{"formula": "Rb4Tl2S5", "space_group": "P-1", "share_of_atoms": 0.917, "formation_energy_eV_per_atom": -0.973, "structure_is_by_analogy": true}, {"formula": "Tl2S", "space_group": "P3", "share_of_atoms": 0.083, "formation_energy_eV_per_atom": -0.418, "structure_is_from": "the Materials Project"}], "energy_above_that_mixture_meV_per_atom": 67}, "notes_on_the_results": {"notes": ["Through its 4 S, Tl shares an edge with 1 Tl, and corners with 2 Tl (Tl–S–Tl 129°). That count leaves out Rb.", "The relaxed crystal is itself among the listed phases, one from Alexandria.", "No lower state came from starting with parallel or opposed spins."], "on_the_method": {"known_error": "On compounds with a large volume per atom in our tests, it missed measured formation enthalpies by 0.06 eV per atom and volumes by 1.7% on average. Its competing phases and elements may have used any of our builds. Put on one zero, their energies agreed within 0.13 meV per atom in nine of ten, but about one magnetic run in fifty ended in another state."}}, "run_times": {"relaxation_and_ground_state": ["The learned potential PET-MAD, first guess at the structure, which DFT may not use (18 atoms): 13 s on 4 vCPUs (Intel Xeon).", "Our DFT code, r²SCAN+rVV10 single point, 22 runs: from 4 s (18 atoms, 60 k-points, light settings) to 54 s (36 atoms, 36 k-points, spin-polarised, light settings) on 16 vCPUs, summing to 9.1 min.", "Our DFT code, r²SCAN+rVV10 relaxation, 5 runs (18 atoms): from 10 s (24 k-points, 5 steps) to 92 s (72 k-points, spin-polarised, 11 steps) on 16 vCPUs (Intel Xeon), summing to 3.5 min.", "Our DFT code, r²SCAN+rVV10 single point with band energies (18 atoms, 80 k-points, bands at 129 k-points): 52 s on 16 vCPUs (Intel Xeon).", "Our DFT code, r²SCAN+rVV10 single point with density of states (18 atoms, 36 k-points, 288-point k-mesh for the density of states): 17 s on 16 vCPUs (Intel Xeon).", "Our DFT code, r²SCAN+rVV10+SOC single point with density of states (18 atoms, 36 k-points, 288-point k-mesh for the density of states): 2.1 min on 16 vCPUs (Intel Xeon).", "Together these used 4.2 vCPU-hours."]}}